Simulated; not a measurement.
{"formula": "TiCrSi", "space_group": "Pnma", "property": "magnetic ground state among collinear orders", "method": {"name": "r²SCAN", "program": "dft", "known_error": "On metals of V to Ni other than oxides and halides in our tests, it told rightly whether a magnet has a net moment or is an antiferromagnet in 82 of 96, made strong magnets' net moments 14% too large on average, and gave moments to 13 of 22 that have no magnetic order. Its competing phases and elements may have used any of our builds. Put on one zero, their energies agreed within 0.13 meV per atom in nine of ten, but about one magnetic run in fifty ended in another state."}, "notes": ["The moments are spins alone, and a site's is that within a sphere whose radius is about 0.4 of its atom's shortest bond.", "r²SCAN puts the magnetic metals Cr, Fe and Co too low in energy beside many of their compounds, so one that has been made can seem unstable, most of all where that element is among its competing phases.", "Plain r²SCAN's moments in the antiferromagnetic metals that we tested were about right where the measured ones are large, but 1 to 2 μB too high where those are about 2 μB or less. Plain r²SCAN also gives moments, small or large, to many metals that have no magnetic order."], "caution": "Some of these results are doubtful; see the notes after them.", "structure": {"cell": {"a": 6.469, "b": 3.402, "c": 7.705}, "sites": [["Ti", "4c", 0.0397, 0.25, 0.1681], ["Cr", "4c", 0.1295, 0.25, 0.5604], ["Si", "4c", 0.2546, 0.25, 0.8609]], "relaxed_in": "r²SCAN", "starting_structure": "a calculated one from the Open Quantum Materials Database"}, "values": {"magnetic_order": "antiferromagnetic", "kind_of_order_is_decided_in_this_method": true, "net_moment_μB_per_formula_unit": 0.0, "site_moments_μB": {"Ti": [0.4, -0.4], "Cr": [2.14, -2.14]}, "list_of_orders": [{"order": "the ground state's order (spins opposed in all of the Cr–Cr pairs at 2.56 Å and none at 4.36 Å)", "energy_meV_per_magnetic_atom": -119}, {"order": "no moments", "energy_meV_per_magnetic_atom": 0}, {"order": "spins opposed in all of the Cr–Cr pairs at 2.56 Å and all at 4.36 Å", "energy_meV_per_magnetic_atom": 12.9}]}, "ground_state": {"method": "r²SCAN", "program": "dft", "energy_above_hull_meV_per_atom": 10}, "notes_on_the_results": {"notes": ["By their coarse meshes of k-points, the list's energies can be several meV off.", "Spins are opposed in all of the Cr–Cr pairs at 2.56 Å and in none at 3.40 Å. The spins form alternating (010) layers, 1.7 Å apart.", "This is the lowest state found from 25 collinear starts. The list's distances and energies, per Cr, are from rougher runs with fewer k-points, on one structure close to the final one. With the two compared states relaxed and with the full k-points, this state lies 31 meV per Cr below the state without moments."]}}